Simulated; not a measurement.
{"formula": "Na2CuH3", "space_group": "Cmce", "property": "point defect", "of": {"defect": "Cu vacancy"}, "method": {"name": "r²SCAN supercell at one k-point, searched from several starting structures in PBEsol, corrected for its size, and set against HSE06's band edges", "program": "VASP 6.6.1, with our DFT code for the band edges and the permittivity, and pydefect 0.10.1 for the correction"}, "notes": ["Charges from +1 to −1 were calculated, in a supercell of 96 atoms whose images lie 10.1 Å apart. There, at one mean-value k-point, away from Γ, VASP relaxed eight defect structures with PBEsol, and then, with r²SCAN, the best at each charge that the defect held. A relaxation stops, often at its first step in the second functional, once it is predicted to gain under 4 meV more in the first or 8 meV in the second, and that gain is counted. One that runs out of steps may have up to 50 meV left. The size correction (after Kumagai and Oba) uses a static permittivity of 9.9 to 12.4 by axis.", "The remaining notes are on the crystal's structure and ground state.", "The gap in r²SCAN is typically 20 to 30% too narrow, by our tests."], "caution": "Some of these results are doubtful; see the notes after them.", "structure": {"cell": {"a": 5.058, "b": 9.865, "c": 11.423}, "sites": [["Na", "8f", 0, 0.0472, 0.1527], ["Na", "8f", 0, 0.1508, 0.5708], ["Cu", "8f", 0, 0.2462, 0.3298], ["H", "8e", 0.25, 0.303, 0.25], ["H", "8f", 0, 0.0868, 0.366], ["H", "8f", 0, 0.1553, 0.9456]], "relaxed_in": "r²SCAN", "starting_structure": "a guess, made by putting other elements into another crystal's structure, and relaxing or resizing it with learned potentials"}, "values": {"host_band_gap_eV": 3.65, "stable_charges": [-1], "further_charges_may_be_stable": true, "transition_levels": [], "formation_energy_with_fermi_level_at_valence_band_top_eV": {"-1": 2.57}, "formation_energy_with_fermi_level_in_mid_gap_eV": 0.75, "growth_for_these_energies": {"chemical_potentials_from_elements_at_0_K_eV": {"Cu": 0.0}, "in_equilibrium_with": ["elemental Cu", "solid NaH from the Materials Project"]}}, "ground_state": {"method": "r²SCAN", "program": "our DFT code", "energy_above_hull_meV_per_atom": 0, "magnetic_order": "none"}, "notes_on_the_results": {"notes": ["Aligned by the mean electrostatic potential, HSE06's valence-band top lies 0.68 eV below r²SCAN's, and its conduction-band bottom 0.06 eV above r²SCAN's, whose gap is 2.90 eV with the supercell's settings. Unless it is said below, a deep level stays put while those edges move, so its depth changes by that edge's shift.", "At a charge of −1, its 4 nearest H (at first 1.63 to 1.66 Å away) move by up to 0.4 Å outwards. At a charge of +1, one H atom nearby moves 1.2 Å, and then has 1 H at 0.78 Å, while one other H atom moves 0.8 Å.", "By these energies the crystal can't form from H₂ at 1000 K and 1 bar (−0.71 eV for H), so the growth that needs the least of that gas is taken, whether or not it is the best.", "The following capture's numbers are only for information, and aren't settled, since the energy of one of its two charges isn't. At a charge of 0 the defect can capture an electron from the conduction-band bottom, which frees 2.91 eV. The atoms then move, by 2.5 amu^½ Å in mass-weighted distance, and give 0.63 eV to phonons, so the emission peaks at 2.27 eV. Of that relaxation, 0.27 eV is the correction for the cell's size, mostly for the ions' polarisation beyond it. The motion and its forces are only those within the cell. By the forces that set off that motion, the phonons' mean energy is 74 meV, and so the Huang–Rhys factor is 8.6. That makes the band 0.51 eV wide at half its height in the cold, and 0.54 eV at 300 K. The two states' parabolas cross 2.0 eV up, which is the classical barrier to capture without light. Any error in HSE06's gap passes into these energies. This capture is at the level (0/−1), 0.74 eV above the valence-band top and 2.91 eV below the conduction-band bottom. That isn't among the levels above, since the state at a charge of 0 misses being stable by 0.16 eV where it comes nearest. In that state the hole traps itself. 47% of its orbital is on one Cu, with 27% in all on two more Cu and 6% on one H, up to 4.9 Å away. The first Cu's 4 bonds to H, of 1.59 to 1.66 Å, shorten by 0.02 Å.", "At a charge of +1, but for the move of the valence-band top to HSE06's, holes are bound hardly more deeply than in the perfect crystal, if at all, and may lie on the host. So that charge isn't counted. Whether a charge more positive than −1 is stable isn't known, since that turns on an energy that this method can't give.", "These numbers aren't settled, and are only for information. With the Fermi level at the valence-band top, the formation energy came out at 0.77 eV at a charge of +1 and 1.83 eV at 0. Counted from the valence-band top, the runs put the level (+1/−1) at 0.90 eV.", "With the Fermi level less than 1.08 eV below the conduction-band bottom its energy is below zero, so it would form until it had pushed the Fermi level back.", "Only the nearest neighbours are listed, so longer bonds may be left out. HSE06 often makes so wide a gap too narrow, by a few tenths of an eV or, in the widest, by over 2 eV, so levels may lie further from one edge or both than is given, and one just inside the true gap may be missed. The edges' error also passes into the formation energies of charged states, and of those with a shallow or localised carrier.", "The remaining notes are on the crystal's structure and ground state.", "Learned potentials relaxed some other structures of this formula and put them higher, and DFT didn't calculate them, so one may still be lower."], "on_the_method": {"known_error": "This sort of defect wasn't checked systematically, but donors' levels deeper than 0.1 eV were 0.4 eV from measured ones on average, and anion vacancies' 0.6 eV; formation energies were 0.5 eV off for Schottky and Frenkel pairs, nearly all in halides, and a like calculation of neutral oxygen vacancies was 0.8 eV off."}}, "run_times": {"this_property": ["Our DFT code, r²SCAN single point (24 atoms, 30 k-points): 9 s on 4 vCPUs (Intel Xeon).", "Our DFT code, HSE06 single point with band energies (24 atoms, 30 k-points, bands at 2 k-points): 54 s on 16 vCPUs (AMD EPYC).", "Our DFT code, r²SCAN single point with band energies (24 atoms, 108 k-points, bands at 4 k-points): 18 s on 4 vCPUs (Intel Xeon).", "Our DFT code, r²SCAN DFPT Γ-point phonons, permittivity and Born charges with their ground state (24 atoms, 81 k-points, further k-points of its own for the field's response): 84 s on 16 vCPUs (Intel Xeon).", "pydefect, finite-size charge corrections, 16 runs: 2 to 4 s each on 4 vCPUs (AMD EPYC), summing to 38 s.", "Its runs, timed or not, include those on the perfect crystal, and any on an element, but not those behind its hull of competing phases."]}}